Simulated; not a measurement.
{"material": "amorphous Ge₃₅As₂₈Se₃₇", "family": "selector and phase-change alloys", "design": {"base": "Ge", "second": "Se", "second_percent": 37, "third": "As", "third_percent": 28, "fourth": null, "fourth_percent": 0}, "nominal_atomic_percent": {"As": 28.0, "Ge": 35.0, "Se": 37.0}, "method": "One cell of this glass, which learned potentials quenched from the melt and DFT then relaxed. One cell's values scatter about the glass's. The melts were cooled under a load, which was chosen to bring six trial glasses near their measured densities. So fast a quench leaves more disorder than a real glass has, and the composition may really crystallise or unmix. VASP then calculated the cells in r²SCAN+rVV10 at one k-point, without spin. A learned potential proposes how the ions follow a strain or a field, and directions in which it slides are pinned. That can leave one cell's modulus a fifth too high. The moduli are Voigt's averages, an upper bound. Neighbours are counted within 0.4 Å of the sum of their covalent radii but not across four-membered rings, and their means are over the atoms. The mean bond length averages each kind of bond's median. The formation energy is from the elements' crystals and molecules, with no correction. The electrons' responses are plain r²SCAN's. The spectrum is of independent electrons on a finer mesh, with the empty bands raised by HSE06's shift. Tauc's line is fitted where α is 100,000 to 400,000 per cm. The index is at 1550 nm, from that spectrum alone. The index leaves out the defects' absorption, below the Tauc gap or under 0.25 eV in r²SCAN. A nearly gapless cell's index can be a fifth from the others'.", "check_against_measurements": {"summary": "Against measurements on chalcogenide films and glasses, this method's mean error, and its root-mean-square error in a change, were: density 3% low and 4% (32 cases, and 1 with no value); Young's modulus 14% low and 20% (32 cases); index 7% high and 11% (18 cases); dielectric constant κ 4% high and 24% (8 cases, and 2 with no value); Tauc gap 22% low and 29% (27 cases). Over amorphous materials of all sorts, they were 1% high and 2% for 50 bond lengths, and 1% high and 13% for 53 coordination numbers. Between like materials the Tauc gap did no better than predicting no change. There were too few cases to judge dielectric constant κ. No formation energy or thermal conductivity was compared.", "properties": {"density": {"bar": "met", "least_change_taken_as_resolved": "10%"}, "Young's modulus": {"bar": "missed, with an error in a change of 20%, against a bar of 13% and 44% for predicting no change", "least_change_taken_as_resolved": "22%"}, "refractive index": {"bar": "missed, with an error in a change of 11%, against a bar of 3.5% and 22% for predicting no change", "least_change_taken_as_resolved": "13%"}, "mean bond length": {"bar": "missed, with an error in a change of 2.7% among films, against a bar of 2% and 22% for predicting no change", "least_change_taken_as_resolved": "4%"}, "mean coordination number": {"bar": "missed, with an error in a change of 13% (15% among films), against a bar of 10% and 69% for predicting no change", "least_change_taken_as_resolved": "17%"}}, "failed": {"Tauc gap, between like materials": "an error in a change of 29%, against a bar of 9% and 24% for predicting no change"}}, "atoms_in_the_cell": {"As": 28, "Ge": 35, "Se": 37}, "density_g_per_cm3": 4.785, "youngs_modulus_gpa": 33.304, "mean_coordination": 3.0, "mean_bond_length_angstrom": 2.46, "formation_energy_ev_per_atom": -0.06, "static_dielectric_constant": 16.431, "refractive_index": 3.49, "tauc_gap_ev": 0.927, "bulk_modulus_gpa": 23.894, "shear_modulus_gpa": 13.136, "electronic_dielectric_constant": 11.225, "hse06_gap_between_levels_at_gamma_ev": 1.2, "failures": [], "structure_from_the_learned_potential": {"cubic_cell_side_angstrom": 13.816, "positions_angstrom": {"As": [[9.254, 8.162, 13.365], [6.856, 4.274, 2.661], [8.764, 11.635, 4.81], [11.305, 7.572, 10.347], [11.681, 4.437, 11.661], [6.109, 8.375, 1.923], [1.633, 0.193, 7.858], [2.824, 4.472, 12.584], [13.009, 8.987, 0.487], [6.803, 4.067, 5.097], [2.38, 0.447, 11.735], [8.922, 5.599, 2.579], [8.069, 7.78, 3.315], [5.307, 7.409, 12.549], [11.246, 11.206, 7.244], [1.093, 6.249, 12.569], [8.811, 11.363, 2.303], [10.985, 12.631, 5.167], [12.991, 2.731, 12.925], [12.978, 5.09, 13.643], [6.102, 5.539, 0.096], [5.754, 6.743, 10.245], [6.947, 9.028, 13.449], [4.076, 5.883, 7.289], [9.572, 9.712, 6.18], [7.634, 9.464, 10.143], [4.455, 4.596, 10.522], [11.94, 9.042, 2.719]], "Ge": [[13.04, 7.129, 8.611], [12.495, 3.474, 8.04], [1.105, 7.58, 5.414], [1.285, 2.747, 11.609], [8.113, 5.708, 10.346], [9.593, 9.047, 1.9], [9.711, 3.991, 13.062], [11.694, 11.614, 13.281], [5.945, 3.736, 12.269], [4.353, 4.488, 5.246], [8.521, 5.921, 0.188], [7.338, 13.547, 9.144], [0.838, 6.198, 3.233], [12.243, 11.438, 3.381], [2.663, 2.592, 1.951], [4.597, 0.958, 6.411], [0.106, 0.646, 1.256], [9.642, 10.898, 10.565], [6.412, 10.794, 2.254], [3.982, 12.89, 2.406], [10.927, 1.883, 4.445], [7.184, 0.754, 13.466], [6.732, 1.594, 5.199], [0.611, 12.693, 11.082], [7.644, 9.934, 7.7], [0.48, 3.437, 4.843], [1.512, 12.485, 1.946], [4.59, 11.465, 9.184], [3.368, 13.692, 9.537], [9.063, 3.102, 7.603], [7.887, 2.196, 1.666], [1.218, 10.507, 0.452], [1.052, 7.409, 1.005], [4.207, 8.296, 6.901], [1.444, 6.259, 9.5]], "Se": [[9.81, 3.844, 5.463], [13.39, 8.802, 6.843], [10.678, 2.612, 9.284], [10.25, 2.602, 1.142], [2.864, 8.927, 1.166], [12.337, 13.458, 11.795], [5.297, 12.095, 0.556], [3.367, 9.457, 8.819], [8.113, 2.642, 11.782], [6.505, 8.311, 6.408], [12.812, 4.743, 3.274], [4.608, 1.352, 2.923], [3.091, 12.915, 6.241], [8.316, 0.911, 6.979], [11.78, 13.169, 1.726], [4.956, 1.786, 13.107], [3.077, 2.754, 6.304], [3.028, 8.875, 4.934], [9.982, 12.571, 8.857], [6.116, 11.327, 10.981], [0.429, 12.136, 8.73], [1.718, 5.759, 6.953], [9.279, 11.916, 12.665], [0.724, 11.454, 3.972], [1.51, 10.619, 11.871], [8.239, 0.703, 3.542], [9.354, 7.431, 8.946], [1.022, 1.4, 3.5], [5.118, 11.63, 4.096], [12.837, 1.857, 6.294], [11.817, 9.932, 10.537], [7.281, 4.394, 8.398], [12.075, 5.567, 7.064], [5.168, 1.286, 8.856], [6.273, 11.953, 7.417], [3.066, 4.937, 3.153], [0.796, 3.703, 9.347]]}}, "structure_relaxed_by_dft": {"cubic_cell_side_angstrom": 13.793, "positions_angstrom": {"As": [[9.176, 8.178, 13.369], [6.843, 4.179, 2.58], [8.766, 11.58, 4.861], [11.189, 7.543, 10.666], [11.707, 4.413, 11.59], [6.098, 8.191, 1.994], [1.635, 0.303, 7.789], [2.855, 4.503, 12.555], [13.026, 8.88, 0.504], [6.705, 4.035, 4.997], [2.388, 0.438, 11.693], [8.973, 5.441, 2.509], [8.102, 7.585, 3.328], [5.27, 7.367, 12.476], [11.248, 11.082, 7.271], [1.131, 6.278, 12.459], [8.706, 11.246, 2.374], [11.017, 12.547, 5.212], [13.038, 2.741, 12.913], [13.006, 5.12, 13.574], [6.074, 5.504, 0.035], [5.728, 6.736, 10.161], [6.854, 8.987, 13.473], [3.943, 5.914, 7.084], [9.542, 9.616, 6.191], [7.603, 9.467, 10.123], [4.438, 4.576, 10.442], [11.948, 8.991, 2.754]], "Ge": [[13.011, 7.064, 8.995], [12.552, 3.543, 8.063], [0.544, 7.861, 5.641], [1.348, 2.76, 11.58], [8.082, 5.69, 10.324], [9.591, 8.968, 1.957], [9.69, 3.933, 12.936], [11.703, 11.59, 13.332], [5.95, 3.686, 12.177], [4.278, 4.465, 5.029], [8.507, 5.873, 0.134], [7.411, 13.577, 9.238], [0.939, 6.082, 3.428], [12.223, 11.384, 3.385], [2.645, 2.389, 1.824], [4.648, 0.98, 6.356], [0.005, 0.676, 1.279], [9.595, 10.889, 10.62], [6.315, 10.629, 2.37], [3.918, 12.784, 2.357], [11.285, 2.631, 4.259], [7.115, 0.657, 13.357], [6.816, 1.597, 5.22], [0.617, 12.681, 11.032], [7.589, 9.929, 7.673], [0.596, 3.421, 4.709], [1.469, 12.453, 1.815], [4.61, 11.556, 9.123], [3.38, 13.763, 9.482], [9.16, 3.19, 7.546], [7.855, 2.063, 1.603], [1.217, 10.417, 0.406], [1.11, 7.261, 1.071], [4.062, 8.375, 6.825], [1.488, 6.175, 9.509]], "Se": [[9.829, 4.201, 5.498], [13.581, 9.014, 7.771], [10.746, 2.536, 9.231], [10.217, 2.512, 1.007], [2.891, 8.881, 1.116], [12.336, 13.438, 11.803], [5.256, 11.877, 0.582], [3.544, 9.435, 8.932], [8.074, 2.534, 11.686], [6.351, 8.539, 6.195], [12.785, 4.49, 3.006], [4.583, 1.239, 2.832], [3.128, 12.915, 6.254], [8.422, 0.982, 6.953], [11.685, 13.142, 1.753], [4.903, 1.764, 13.044], [3.085, 2.76, 6.218], [2.646, 9.001, 5.083], [9.921, 12.531, 8.881], [6.174, 11.505, 10.925], [0.416, 12.232, 8.653], [1.573, 5.841, 6.863], [9.264, 11.899, 12.734], [0.741, 11.443, 3.883], [1.466, 10.57, 11.79], [8.146, 0.619, 3.518], [9.37, 7.495, 9.065], [1.009, 1.266, 3.529], [4.941, 11.518, 4.117], [12.824, 2.005, 6.245], [11.753, 9.891, 10.594], [7.336, 4.448, 8.329], [12.003, 5.697, 7.293], [5.177, 1.4, 8.802], [6.365, 12.057, 7.425], [3.23, 4.702, 2.812], [0.957, 3.641, 9.268]]}}, "run_times": ["melt and quench on a learned NEP in LAMMPS, and an anneal on PET-MAD-S 1.6, 6 runs (100 atoms): 1,130 to 1,218 s each on 4 vCPUs (AMD EPYC).", "r²SCAN+rVV10 relaxation in VASP, 6 runs (100 atoms): 415 to 1,268 s each on 16 vCPUs (AMD EPYC).", "r²SCAN response to a field in VASP, 4 runs (100 atoms): 1,187 to 5,014 s each on 16 vCPUs (AMD EPYC, Intel Xeon).", "r²SCAN+rVV10 force constants in VASP, 4 runs (100 atoms): 465 to 720 s each on 16 vCPUs (AMD EPYC, Intel Xeon).", "r²SCAN+rVV10 elastic constants in VASP, 6 runs (100 atoms): 629 to 1,464 s each on 16 vCPUs (AMD EPYC, Intel Xeon).", "HSE06 levels in VASP, 4 runs (100 atoms): 105 to 282 s each on 16 vCPUs (AMD EPYC, Intel Xeon).", "r²SCAN optical spectrum in VASP, 4 runs (100 atoms): 333 to 699 s each on 16 vCPUs (AMD EPYC)."]}